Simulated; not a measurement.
{"formula": "TmAgGe", "space_group": "P-62m", "property": "plasma frequency and Fermi velocity", "method": {"name": "r²SCAN", "program": "Our DFT code and BoltzTraP2 26.3.1", "known_error": "In our tests on 28 metals, its plasma frequencies missed the measured ones by 13% in the median and were mostly too high, most of all in the magnets Fe and FeSn, at 1.7 and 2.6 times the measured."}, "notes": ["BoltzTraP2 interpolated the bands from 640 irreducible k-points. The sums over the Fermi surface are at 300 K, without spin–orbit coupling. The plasma frequency is Drude's, unscreened. All electrons are taken to have one mean free path λ, which isn't calculated. Correlations that make electrons heavier are left out.", "The remaining notes are on the crystal's structure and ground state.", "Tm is calculated as trivalent, with its 4f electrons held in the core, so their moment and levels are left out. Its PAW file is pslibrary's, regenerated with an added f projector that was set by agreement with VASP."], "caution": "Some of these results are doubtful; see the notes after them.", "values": {"plasma_frequency_eV": 1.37, "rms_fermi_velocity_1e5_m_per_s": 3.92, "resistivity_times_mean_free_path_1e-16_ohm_m2": 112, "lowest_plasma_frequency_eV": 0.91, "highest_plasma_frequency_eV": 2.0, "resistivity_times_mean_free_path_along_best_axis_1e-16_ohm_m2": 56.8, "resistivity_times_mean_free_path_along_worst_axis_1e-16_ohm_m2": 218}, "structure": {"cell": {"a": 7.056, "c": 4.148}, "sites": [["Tm", "3f", 0.4157, 0, 0], ["Ag", "3g", 0.7477, 0, 0.5], ["Ge", "1a", 0, 0, 0], ["Ge", "2d", "1/3", "2/3", 0.5]], "relaxed_in": "r²SCAN", "starting_structure": "a calculated one from the Materials Project"}, "ground_state": {"method": "r²SCAN", "program": "our DFT code", "energy_above_hull_meV_per_atom": 0, "magnetic_order_without_4f_moments": "none"}, "notes_on_the_results": {"notes": ["The plasma frequency is 0.91 eV in the ab plane and 2.00 along c, with a root mean square of 1.37. On their own k-mesh, these sums have 0.093 states per eV and atom at the Fermi level.", "The resistivity times λ is 218 × 10⁻¹⁶ Ω m² in the ab plane and 56.8 along c, with a harmonic mean of 112.", "In this method it has few carriers, whose number rests on a slight overlap of the bands, so these figures are only rough.", "The remaining notes are on the crystal's structure and ground state.", "Learned potentials relaxed some other structures of this formula and put them higher, and DFT didn't calculate them, so one may still be lower."]}, "run_times": {"this_property": ["Our DFT code, r²SCAN single point with band energies (9 atoms, 360 k-points, bands at 48 k-points): 30 s on 4 vCPUs (AMD EPYC).", "Our DFT code, r²SCAN single point with band energies, 6 runs (9 atoms, 360 k-points): from 17 s (bands at 320 k-points) to 29 s (bands at 640 k-points) on 16 vCPUs (AMD EPYC), summing to 2.1 min.", "BoltzTraP2, band interpolation and Boltzmann transport, 4 runs (9 atoms): from 3 s (5 bands, 48 irreducible k-points) to 8 s (6 bands, 640 irreducible k-points) on 4 vCPUs (AMD EPYC), summing to 19 s.", "Together these used 36 vCPU-minutes."]}}